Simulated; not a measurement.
{"material": "amorphous Zn₀.₉Y₀.₁O₁.₀₅ on InAlAs₂", "family": "amorphous insulators on silicon, germanium and other cubic channels", "design": {"channel": "InAlAs2", "host": "Zn", "guest": "Y", "share": 0.1, "nitrogen": 0}, "what": "one periodic stack of amorphous Zn₀.₉Y₀.₁O₁.₀₅ and InAlAs₂(001), with two interfaces", "formula": "Al24In24Y10Zn85As40O112", "method": "A stack is periodic, with two abrupt interfaces on InAlAs₂(001), and has no native oxide, interlayer, hydrogen or fixed charge. Both of the channel's faces end in Al and In. The insulator has just enough extra anions to take the electrons of the faces' cut bonds. The channel is an unstrained, ordered cell of eight atoms, and not a random alloy. The insulator was melted and quenched between the faces by the learned potential PET-MAD, with every mass set to 25 u, under restraints that keep the channel whole, its back bonds free of anions, the anions apart and the film unpolarised. Then r²SCAN relaxed it for up to about eight steps at one k-point, with the channel's inner planes held, and lined up the two sides by the potentials at their atoms. The insulator's edges are medians over 6 cells of the glass alone, which PET-MAD quenched and r²SCAN relaxed. They are from PBE0 with 1/ε∞ of exact exchange, in one snapshot of PET-MAD's zero-point and 300 K vibrations. The channel's edges are HSE06's at r²SCAN's lattice, with the valence edge raised as spin–orbit coupling raises r²SCAN's. The code is our DFT code, but for the channel's lattice and spin–orbit shift and the glass's ε∞, which are VASP's.", "check_against_measurements": {"summary": "This method failed its check, against internal photoemission from one group on 12 channels and photoemission from seven groups on silicon. Between channels, a change in the insulator's conduction edge over the channel's valence edge was 0.68 eV off (root mean square), where 0.5 was allowed and predicting no change gives 0.70. A change of insulator was 0.69 eV off for electrons, against 0.64, and 0.87 for holes, against 0.92. Without silica, both were about twice as far off as predicting no change. Against internal photoemission, the conduction edges of insulators other than silica lay 0.5 eV too low on silicon, on average, and 0.5 eV too high on germanium. Barriers for holes were 0.7 eV too high on average, and Al₂O₃'s and HfO₂'s on silicon 0.9 to 2.3 eV too high. Nine of the alloy channels weren't compared, SiGe among them. The channel's gap, which the barrier for electrons subtracts, is unchecked, as are the density, the permittivity and the bonds.", "properties": {}}, "caveats": ["The potential feels no long-range field, and it sets where the ions near the interface end up, and so the interface's dipole. Melting eight pairs again in r²SCAN moved their mean barriers by up to 0.7 eV, and the standard errors leave that out.", "A stack has a gap if r²SCAN gives it over 0.3 eV at its one k-point. The others are averaged in, and the mean is unsound if they are the majority.", "By our own rule, a cell is partly crystallised if its cations' strongest Bragg peak is over half a perfect crystal's. Glassy ones have 0.15 to 0.4 of it, and some lie between.", "The hybrid's gaps of these glasses can miss those of real films by about 2 eV either way. Silica's is 9.9 eV against a measured 8.9 (Afanas'ev and Stesmans, 2000)."], "this_stack": {"electron_barrier_ev": -0.569, "hole_barrier_ev": 2.421, "r2scan_gap_at_one_k_point_ev": 0.555}, "mean_of_all_stacks": {"electron_barrier_ev": -0.605, "hole_barrier_ev": 2.457, "percent_with_a_gap": 90.0}, "partly_crystallised": false, "strongest_bragg_peak_of_the_cations": 0.23, "mean_atom_of_the_channel_faces": {"bonds_to_insulator_anions": 2.125, "bonds_to_insulator_cations": 0.312, "bonds_along_the_face": 0.0, "share_with_under_four_bonds": 0.0}, "largest_force_left_ev_angstrom": 0.083, "quench_ps": 15.0, "structure_from_learned_potential": {"lattice_angstrom": [[11.771, 0.0, 0.0], [0.0, 11.771, 0.0], [0.0, 0.0, 36.873]], "sites_fractional": [["Al", 0.021, 0.0331, 0.4013], ["In", 0.223, 0.254, 0.3949], ["Al", 0.0197, 0.6039, 0.4212], ["In", 0.2498, 0.7585, 0.3924], ["Al", 0.4818, 0.0501, 0.4171], ["In", 0.7351, 0.2121, 0.3987], ["Al", 0.5217, 0.5098, 0.3997], ["In", 0.7191, 0.7458, 0.3969], ["As", 0.094, 0.3943, 0.3617], ["As", 0.3865, 0.1354, 0.3624], ["As", 0.1061, 0.8842, 0.3592], ["As", 0.3964, 0.6288, 0.3592], ["As", 0.6194, 0.3677, 0.3612], ["As", 0.8916, 0.1256, 0.3575], ["As", 0.5994, 0.8866, 0.359], ["As", 0.8935, 0.6376, 0.3661], ["Al", 0.0049, 0.2583, 0.3196], ["In", 0.2549, 0.0052, 0.3205], ["Al", 0.9979, 0.7515, 0.3199], ["In", 0.2479, 0.4963, 0.3213], ["Al", 0.5012, 0.2507, 0.3198], ["In", 0.7486, 0.9932, 0.32], ["Al", 0.5069, 0.7561, 0.3184], ["In", 0.759, 0.5015, 0.323], ["As", 0.1142, 0.125, 0.2793], ["As", 0.3858, 0.375, 0.2793], ["As", 0.1142, 0.625, 0.2793], ["As", 0.3858, 0.875, 0.2793], ["As", 0.6142, 0.125, 0.2793], ["As", 0.8858, 0.375, 0.2793], ["As", 0.6142, 0.625, 0.2793], ["As", 0.8858, 0.875, 0.2793], ["Al", 0.0, 0.0, 0.2394], ["In", 0.25, 0.25, 0.2394], ["Al", 0.0, 0.5, 0.2394], ["In", 0.25, 0.75, 0.2394], ["Al", 0.5, 0.0, 0.2394], ["In", 0.75, 0.25, 0.2394], ["Al", 0.5, 0.5, 0.2394], ["In", 0.75, 0.75, 0.2394], ["As", 0.1142, 0.375, 0.1995], ["As", 0.3858, 0.125, 0.1995], ["As", 0.1142, 0.875, 0.1995], ["As", 0.3858, 0.625, 0.1995], ["As", 0.6142, 0.375, 0.1995], ["As", 0.8858, 0.125, 0.1995], ["As", 0.6142, 0.875, 0.1995], ["As", 0.8858, 0.625, 0.1995], ["Al", 0.0, 0.25, 0.1596], ["In", 0.25, 0.0, 0.1596], ["Al", 0.0, 0.75, 0.1596], ["In", 0.25, 0.5, 0.1596], ["Al", 0.5, 0.25, 0.1596], ["In", 0.75, 0.0, 0.1596], ["Al", 0.5, 0.75, 0.1596], ["In", 0.75, 0.5, 0.1596], ["As", 0.1142, 0.125, 0.1197], ["As", 0.3858, 0.375, 0.1197], ["As", 0.1142, 0.625, 0.1197], ["As", 0.3858, 0.875, 0.1197], ["As", 0.6142, 0.125, 0.1197], ["As", 0.8858, 0.375, 0.1197], ["As", 0.6142, 0.625, 0.1197], ["As", 0.8858, 0.875, 0.1197], ["Al", 0.9958, 0.0054, 0.0793], ["In", 0.2476, 0.2484, 0.0789], ["Al", 0.0023, 0.4986, 0.0796], ["In", 0.2495, 0.7497, 0.0784], ["Al", 0.5043, 0.9971, 0.0804], ["In", 0.7517, 0.2471, 0.0776], ["Al", 0.5004, 0.5032, 0.08], ["In", 0.7526, 0.7457, 0.0783], ["As", 0.0985, 0.3636, 0.0393], ["As", 0.3998, 0.1292, 0.0411], ["As", 0.1201, 0.8918, 0.0415], ["As", 0.3855, 0.6208, 0.0382], ["As", 0.6265, 0.3932, 0.0407], ["As", 0.8789, 0.1162, 0.0341], ["As", 0.6115, 0.8713, 0.0389], ["As", 0.9023, 0.632, 0.0375], ["Al", 0.9666, 0.2622, 0.9926], ["In", 0.2721, 0.0031, 0.0013], ["Al", 0.008, 0.778, 0.9989], ["In", 0.2644, 0.4649, 0.006], ["Al", 0.5029, 0.2732, 0.0041], ["In", 0.7619, 0.962, 0.9954], ["Al", 0.4799, 0.7671, 0.9982], ["In", 0.7822, 0.4941, 0.9986], ["Zn", 0.7248, 0.5862, 0.6186], ["Y", 0.3349, 0.5218, 0.723], ["Zn", 0.9134, 0.8751, 0.7632], ["Zn", 0.2038, 0.6088, 0.6216], ["Zn", 0.2368, 0.8152, 0.9568], ["Zn", 0.7973, 0.0231, 0.8149], ["O", 0.3613, 0.3487, 0.755], ["Y", 0.2908, 0.9219, 0.8182], ["O", 0.9028, 0.3111, 0.5867], ["O", 0.326, 0.232, 0.9094], ["O", 0.7862, 0.2609, 0.7702], ["O", 0.1192, 0.8434, 0.8388], ["Zn", 0.4065, 0.8212, 0.4639], ["O", 0.089, 0.7161, 0.6031], ["O", 0.9031, 0.6348, 0.538], ["O", 0.7146, 0.9393, 0.9396], ["O", 0.9694, 0.5062, 0.4532], ["O", 0.0594, 0.2724, 0.8757], ["O", 0.4144, 0.6357, 0.5552], ["O", 0.9932, 0.9971, 0.7408], ["Zn", 0.469, 0.0924, 0.4964], ["Zn", 0.5366, 0.5693, 0.6732], ["O", 0.7534, 0.056, 0.6151], ["Zn", 0.2232, 0.327, 0.656], ["Zn", 0.8236, 0.3805, 0.7371], ["O", 0.3805, 0.3419, 0.9885], ["O", 0.4048, 0.9623, 0.6827], ["Zn", 0.9786, 0.6151, 0.4925], ["Zn", 0.0599, 0.972, 0.5293], ["Zn", 0.1574, 0.7413, 0.4695], ["Zn", 0.3998, 0.3019, 0.4573], ["Zn", 0.5466, 0.8879, 0.5418], ["O", 0.6215, 0.0313, 0.5009], ["Zn", 0.433, 0.3073, 0.9383], ["Zn", 0.433, 0.3044, 0.8014], ["Zn", 0.6545, 0.1626, 0.7579], ["Zn", 0.3907, 0.7325, 0.7655], ["Zn", 0.5294, 0.3943, 0.871], ["O", 0.4324, 0.455, 0.8368], ["Zn", 0.1647, 0.9082, 0.8913], ["O", 0.5363, 0.6928, 0.8878], ["Y", 0.1697, 0.3183, 0.9211], ["Zn", 0.2885, 0.7275, 0.5294], ["Zn", 0.5399, 0.0679, 0.6765], ["O", 0.5196, 0.4348, 0.9216], ["O", 0.4711, 0.5855, 0.7666], ["Zn", 0.6861, 0.5354, 0.4623], ["Zn", 0.9015, 0.8583, 0.4618], ["O", 0.2939, 0.2619, 0.8295], ["O", 0.1894, 0.4697, 0.956], ["Zn", 0.3458, 0.1419, 0.867], ["Y", 0.935, 0.7216, 0.6403], ["Zn", 0.92, 0.1287, 0.4721], ["O", 0.8996, 0.8541, 0.9777], ["Zn", 0.6782, 0.3166, 0.681], ["Zn", 0.0056, 0.7415, 0.8201], ["O", 0.9979, 0.7278, 0.4506], ["Zn", 0.0218, 0.9788, 0.6889], ["O", 0.6807, 0.5012, 0.5741], ["O", 0.5605, 0.7173, 0.9623], ["O", 0.7406, 0.7254, 0.6475], ["O", 0.4907, 0.1412, 0.6291], ["O", 0.3716, 0.3538, 0.673], ["Zn", 0.3864, 0.7453, 0.8789], ["Zn", 0.8789, 0.6576, 0.7316], ["O", 0.6923, 0.9786, 0.8567], ["O", 0.5834, 0.1941, 0.7097], ["O", 0.1396, 0.6497, 0.5133], ["Zn", 0.9886, 0.4299, 0.6104], ["O", 0.8867, 0.55, 0.6212], ["Zn", 0.7843, 0.5884, 0.8032], ["O", 0.3846, 0.1058, 0.4507], ["Zn", 0.3582, 0.1234, 0.5977], ["O", 0.2503, 0.7673, 0.9053], ["O", 0.9964, 0.6414, 0.6947], ["Zn", 0.5613, 0.5831, 0.9329], ["O", 0.3621, 0.6635, 0.4779], ["O", 0.921, 0.6077, 0.8289], ["O", 0.1793, 0.8591, 0.6929], ["O", 0.173, 0.6176, 0.4241], ["O", 0.2313, 0.5719, 0.6709], ["Zn", 0.9521, 0.2436, 0.6646], ["Zn", 0.5113, 0.8352, 0.7017], ["O", 0.8139, 0.2433, 0.4489], ["Zn", 0.0544, 0.0623, 0.9386], ["O", 0.7506, 0.831, 0.4455], ["Zn", 0.4926, 0.6361, 0.508], ["Zn", 0.7061, 0.3287, 0.8214], ["Zn", 0.7698, 0.9887, 0.5277], ["O", 0.6405, 0.3242, 0.6308], ["O", 0.1545, 0.4575, 0.7342], ["O", 0.7827, 0.7968, 0.7416], ["O", 0.8544, 0.3447, 0.977], ["Zn", 0.9496, 0.2129, 0.548], ["O", 0.5076, 0.8755, 0.5982], ["O", 0.5034, 0.2685, 0.4947], ["O", 0.7013, 0.8633, 0.5533], ["Zn", 0.3851, 0.9221, 0.6318], ["Zn", 0.7655, 0.8523, 0.6925], ["O", 0.3094, 0.7573, 0.6233], ["Zn", 0.2557, 0.3823, 0.5834], ["O", 0.7279, 0.5234, 0.9436], ["O", 0.7891, 0.5336, 0.7494], ["O", 0.8331, 0.1327, 0.5185], ["O", 0.9486, 0.0032, 0.4411], ["Zn", 0.6433, 0.165, 0.605], ["O", 0.6758, 0.7293, 0.8113], ["Zn", 0.7322, 0.0501, 0.9004], ["Zn", 0.2927, 0.9507, 0.719], ["Zn", 0.2361, 0.0181, 0.4501], ["O", 0.2516, 0.9951, 0.7657], ["O", 0.6331, 0.5915, 0.4178], ["Zn", 0.5155, 0.5089, 0.5778], ["O", 0.6738, 0.0121, 0.7816], ["O", 0.4101, 0.8701, 0.5158], ["O", 0.8372, 0.3156, 0.6907], ["Zn", 0.4816, 0.2657, 0.5476], ["O", 0.2485, 0.8523, 0.4442], ["O", 0.8847, 0.8561, 0.5991], ["O", 0.6453, 0.6305, 0.5025], ["O", 0.5724, 0.2201, 0.8032], ["O", 0.8743, 0.3412, 0.8348], ["O", 0.4914, 0.8524, 0.754], ["O", 0.9985, 0.9541, 0.9032], ["O", 0.0901, 0.2184, 0.7855], ["Zn", 0.7534, 0.8156, 0.8481], ["O", 0.0674, 0.367, 0.6573], ["O", 0.6285, 0.9233, 0.6763], ["Zn", 0.5688, 0.0589, 0.8241], ["Zn", 0.7453, 0.3541, 0.5871], ["O", 0.1914, 0.8669, 0.5435], ["O", 0.7851, 0.7569, 0.898], ["O", 0.1462, 0.4663, 0.8082], ["O", 0.644, 0.2457, 0.5578], ["Zn", 0.9064, 0.369, 0.4695], ["Y", 0.7056, 0.3222, 0.9317], ["Zn", 0.2726, 0.4277, 0.8425], ["O", 0.4256, 0.0225, 0.8435], ["O", 0.1947, 0.0434, 0.8584], ["Y", 0.5245, 0.6191, 0.8238], ["Zn", 0.2876, 0.7362, 0.6763], ["Zn", 0.1105, 0.0725, 0.7642], ["O", 0.9734, 0.5507, 0.9045], ["Zn", 0.1932, 0.3434, 0.7712], ["Zn", 0.2949, 0.9905, 0.5313], ["O", 0.663, 0.313, 0.874], ["Zn", 0.1269, 0.1109, 0.6111], ["Zn", 0.8296, 0.607, 0.9129], ["O", 0.1838, 0.4727, 0.883], ["O", 0.574, 0.4453, 0.7061], ["O", 0.9159, 0.8685, 0.6763], ["O", 0.6185, 0.1072, 0.4259], ["O", 0.4378, 0.6842, 0.6947], ["Zn", 0.9268, 0.2358, 0.7954], ["Zn", 0.4743, 0.3151, 0.633], ["Zn", 0.4552, 0.7175, 0.6009], ["O", 0.1044, 0.7229, 0.9682], ["Zn", 0.4599, 0.3011, 0.7159], ["O", 0.2406, 0.3165, 0.4505], ["Zn", 0.9108, 0.021, 0.6077], ["O", 0.1753, 0.0624, 0.4985], ["O", 0.7597, 0.4239, 0.4934], ["O", 0.0581, 0.2082, 0.9594], ["O", 0.4343, 0.4501, 0.4331], ["O", 0.6548, 0.4843, 0.8073], ["O", 0.1935, 0.9794, 0.95], ["Zn", 0.305, 0.5414, 0.4446], ["Zn", 0.0795, 0.502, 0.6891], ["Zn", 0.6332, 0.7989, 0.9212], ["O", 0.2468, 0.6757, 0.7479], ["Zn", 0.8644, 0.7925, 0.5513], ["O", 0.4982, 0.9111, 0.4343], ["Zn", 0.1241, 0.5824, 0.772], ["O", 0.419, 0.3741, 0.5825], ["Zn", 0.6154, 0.5094, 0.7541], ["Y", 0.1376, 0.605, 0.9218], ["O", 0.251, 0.9962, 0.6099], ["Zn", 0.1871, 0.8475, 0.5958], ["O", 0.0063, 0.2608, 0.4973], ["O", 0.5732, 0.2369, 0.9641], ["Zn", 0.0635, 0.6233, 0.56], ["O", 0.3969, 0.1151, 0.5462], ["O", 0.2355, 0.2393, 0.6098], ["Zn", 0.1414, 0.1918, 0.8375], ["Zn", 0.0078, 0.9696, 0.8469], ["Zn", 0.8761, 0.8677, 0.9254], ["Zn", 0.6469, 0.8444, 0.7717], ["O", 0.0127, 0.7159, 0.7654], ["Zn", 0.7589, 0.5507, 0.5317], ["O", 0.0228, 0.0767, 0.571], ["O", 0.8881, 0.8738, 0.8175], ["Zn", 0.1038, 0.7489, 0.722], ["O", 0.3811, 0.7543, 0.8254], ["O", 0.1402, 0.4909, 0.5874], ["O", 0.3656, 0.8521, 0.9862], ["O", 0.1396, 0.1086, 0.4171], ["Y", 0.6901, 0.2374, 0.4979], ["Zn", 0.1527, 0.2185, 0.4802], ["O", 0.9194, 0.8983, 0.5139], ["O", 0.815, 0.1769, 0.9142], ["Y", 0.0097, 0.4591, 0.8516], ["Zn", 0.6507, 0.9526, 0.4541], ["Zn", 0.8997, 0.2208, 0.8727], ["Y", 0.693, 0.8812, 0.6161], ["O", 0.5435, 0.5944, 0.6234], ["O", 0.0128, 0.0988, 0.6509], ["O", 0.9263, 0.1059, 0.8322]]}, "structure_after_r2scan": {"lattice_angstrom": [[11.771, 0.0, 0.0], [0.0, 11.771, 0.0], [0.0, 0.0, 36.873]], "sites_fractional": [["Al", 0.0144, 0.0294, 0.4011], ["In", 0.2166, 0.2512, 0.3959], ["Al", 0.0131, 0.5949, 0.4202], ["In", 0.2434, 0.7533, 0.3921], ["Al", 0.4741, 0.0473, 0.4173], ["In", 0.7281, 0.2061, 0.3991], ["Al", 0.5153, 0.5051, 0.3992], ["In", 0.7116, 0.7407, 0.3972], ["As", 0.0893, 0.391, 0.3619], ["As", 0.3814, 0.1368, 0.3629], ["As", 0.1027, 0.8819, 0.359], ["As", 0.3925, 0.6273, 0.3589], ["As", 0.6168, 0.3639, 0.3615], ["As", 0.8862, 0.1245, 0.3576], ["As", 0.5957, 0.8845, 0.3593], ["As", 0.8873, 0.6378, 0.3657], ["Al", 0.0023, 0.2553, 0.3196], ["In", 0.253, 0.0033, 0.3208], ["Al", 0.9951, 0.7496, 0.3197], ["In", 0.2441, 0.4927, 0.3216], ["Al", 0.4988, 0.249, 0.3197], ["In", 0.7457, 0.9902, 0.3201], ["Al", 0.5049, 0.7545, 0.3184], ["In", 0.7563, 0.4992, 0.3232], ["As", 0.1142, 0.125, 0.2793], ["As", 0.3858, 0.375, 0.2793], ["As", 0.1142, 0.625, 0.2793], ["As", 0.3858, 0.875, 0.2793], ["As", 0.6142, 0.125, 0.2793], ["As", 0.8858, 0.375, 0.2793], ["As", 0.6142, 0.625, 0.2793], ["As", 0.8858, 0.875, 0.2793], ["Al", 0.0, 0.0, 0.2394], ["In", 0.25, 0.25, 0.2394], ["Al", 0.0, 0.5, 0.2394], ["In", 0.25, 0.75, 0.2394], ["Al", 0.5, 0.0, 0.2394], ["In", 0.75, 0.25, 0.2394], ["Al", 0.5, 0.5, 0.2394], ["In", 0.75, 0.75, 0.2394], ["As", 0.1142, 0.375, 0.1995], ["As", 0.3858, 0.125, 0.1995], ["As", 0.1142, 0.875, 0.1995], ["As", 0.3858, 0.625, 0.1995], ["As", 0.6142, 0.375, 0.1995], ["As", 0.8858, 0.125, 0.1995], ["As", 0.6142, 0.875, 0.1995], ["As", 0.8858, 0.625, 0.1995], ["Al", 0.0, 0.25, 0.1596], ["In", 0.25, 0.0, 0.1596], ["Al", 0.0, 0.75, 0.1596], ["In", 0.25, 0.5, 0.1596], ["Al", 0.5, 0.25, 0.1596], ["In", 0.75, 0.0, 0.1596], ["Al", 0.5, 0.75, 0.1596], ["In", 0.75, 0.5, 0.1596], ["As", 0.1142, 0.125, 0.1197], ["As", 0.3858, 0.375, 0.1197], ["As", 0.1142, 0.625, 0.1197], ["As", 0.3858, 0.875, 0.1197], ["As", 0.6142, 0.125, 0.1197], ["As", 0.8858, 0.375, 0.1197], ["As", 0.6142, 0.625, 0.1197], ["As", 0.8858, 0.875, 0.1197], ["Al", 0.9961, 0.0051, 0.079], ["In", 0.2466, 0.249, 0.0791], ["Al", 0.002, 0.4986, 0.0792], ["In", 0.2494, 0.7496, 0.0789], ["Al", 0.5037, 0.9966, 0.0802], ["In", 0.7513, 0.2476, 0.0781], ["Al", 0.5001, 0.5034, 0.0798], ["In", 0.7518, 0.7463, 0.0785], ["As", 0.0963, 0.3615, 0.0389], ["As", 0.3976, 0.1286, 0.0409], ["As", 0.1194, 0.8893, 0.0409], ["As", 0.383, 0.6202, 0.0379], ["As", 0.6251, 0.3913, 0.0402], ["As", 0.8771, 0.1165, 0.034], ["As", 0.6083, 0.8683, 0.0384], ["As", 0.9, 0.6319, 0.037], ["Al", 0.9634, 0.2615, 0.9924], ["In", 0.2704, 0.0016, 0.0008], ["Al", 0.0037, 0.7774, 0.9985], ["In", 0.2623, 0.4634, 0.0057], ["Al", 0.5005, 0.2713, 0.0039], ["In", 0.7581, 0.9628, 0.9958], ["Al", 0.4761, 0.7644, 0.9977], ["In", 0.7789, 0.493, 0.9981], ["Zn", 0.7177, 0.581, 0.6193], ["Y", 0.3277, 0.52, 0.7228], ["Zn", 0.9063, 0.8689, 0.7651], ["Zn", 0.1952, 0.6047, 0.6211], ["Zn", 0.2334, 0.8125, 0.9572], ["Zn", 0.79, 0.0191, 0.8162], ["O", 0.3534, 0.3463, 0.7538], ["Y", 0.2821, 0.9168, 0.8188], ["O", 0.8953, 0.3053, 0.5872], ["O", 0.3228, 0.2337, 0.9076], ["O", 0.7795, 0.2562, 0.7701], ["O", 0.1121, 0.8396, 0.8391], ["Zn", 0.3964, 0.8169, 0.4634], ["O", 0.0808, 0.7112, 0.6029], ["O", 0.8965, 0.6215, 0.5367], ["O", 0.7092, 0.9378, 0.9396], ["O", 0.962, 0.4958, 0.4518], ["O", 0.0552, 0.2708, 0.8754], ["O", 0.4073, 0.6281, 0.5547], ["O", 0.9919, 0.981, 0.7401], ["Zn", 0.458, 0.0902, 0.4961], ["Zn", 0.5323, 0.5675, 0.673], ["O", 0.7439, 0.0435, 0.6119], ["Zn", 0.2149, 0.3255, 0.6558], ["Zn", 0.8159, 0.3777, 0.7378], ["O", 0.3792, 0.341, 0.9877], ["O", 0.3964, 0.9572, 0.6824], ["Zn", 0.9711, 0.6034, 0.4912], ["Zn", 0.0476, 0.9631, 0.531], ["Zn", 0.1456, 0.7375, 0.4688], ["Zn", 0.3931, 0.297, 0.457], ["Zn", 0.5364, 0.8894, 0.5398], ["O", 0.6062, 0.02, 0.5027], ["Zn", 0.4308, 0.3025, 0.9382], ["Zn", 0.4252, 0.3014, 0.8002], ["Zn", 0.647, 0.1579, 0.7576], ["Zn", 0.3872, 0.7296, 0.7663], ["Zn", 0.5229, 0.381, 0.8702], ["O", 0.4284, 0.4476, 0.8358], ["Zn", 0.162, 0.9127, 0.8941], ["O", 0.5327, 0.6861, 0.8864], ["Y", 0.1664, 0.318, 0.9214], ["Zn", 0.2813, 0.7219, 0.5281], ["Zn", 0.5321, 0.0627, 0.6759], ["O", 0.5191, 0.4287, 0.9201], ["O", 0.4646, 0.5814, 0.7663], ["Zn", 0.6791, 0.525, 0.462], ["Zn", 0.8933, 0.851, 0.4612], ["O", 0.2863, 0.2583, 0.8279], ["O", 0.1901, 0.4707, 0.955], ["Zn", 0.339, 0.1394, 0.8663], ["Y", 0.9277, 0.718, 0.6395], ["Zn", 0.9132, 0.1184, 0.473], ["O", 0.8962, 0.8566, 0.9778], ["Zn", 0.6719, 0.3124, 0.681], ["Zn", 0.9987, 0.7374, 0.8216], ["O", 0.9879, 0.7178, 0.45], ["Zn", 0.0232, 0.9694, 0.6886], ["O", 0.674, 0.4942, 0.5751], ["O", 0.5539, 0.7118, 0.9613], ["O", 0.7343, 0.7196, 0.6493], ["O", 0.4808, 0.1356, 0.6286], ["O", 0.3636, 0.3516, 0.6727], ["Zn", 0.3843, 0.7435, 0.8788], ["Zn", 0.8736, 0.6548, 0.7316], ["O", 0.6836, 0.9755, 0.857], ["O", 0.5755, 0.1891, 0.7092], ["O", 0.1324, 0.6432, 0.5123], ["Zn", 0.9808, 0.4257, 0.61], ["O", 0.8797, 0.5464, 0.6213], ["Zn", 0.7789, 0.5835, 0.8032], ["O", 0.3749, 0.1024, 0.4506], ["Zn", 0.3477, 0.1194, 0.5972], ["O", 0.2488, 0.7677, 0.9049], ["O", 0.991, 0.6484, 0.6946], ["Zn", 0.5589, 0.5779, 0.9315], ["O", 0.3563, 0.6573, 0.4771], ["O", 0.9147, 0.6029, 0.829], ["O", 0.1709, 0.8558, 0.6928], ["O", 0.166, 0.6118, 0.4231], ["O", 0.2232, 0.5707, 0.6708], ["Zn", 0.9482, 0.242, 0.6661], ["Zn", 0.5059, 0.8299, 0.7007], ["O", 0.8076, 0.2335, 0.4493], ["Zn", 0.0466, 0.0605, 0.9394], ["O", 0.7406, 0.8257, 0.4459], ["Zn", 0.486, 0.6305, 0.5075], ["Zn", 0.7002, 0.3223, 0.8213], ["Zn", 0.7614, 0.9791, 0.5297], ["O", 0.6326, 0.3149, 0.6311], ["O", 0.1458, 0.4577, 0.7342], ["O", 0.78, 0.7973, 0.739], ["O", 0.8517, 0.3443, 0.9761], ["Zn", 0.9366, 0.1978, 0.55], ["O", 0.4974, 0.8728, 0.597], ["O", 0.4969, 0.2634, 0.4947], ["O", 0.6888, 0.8504, 0.5518], ["Zn", 0.3774, 0.9191, 0.6312], ["Zn", 0.7623, 0.8534, 0.6903], ["O", 0.3013, 0.7533, 0.6227], ["Zn", 0.2486, 0.3789, 0.5831], ["O", 0.7247, 0.5206, 0.9425], ["O", 0.7835, 0.5317, 0.7492], ["O", 0.8225, 0.1219, 0.5188], ["O", 0.943, 0.9959, 0.4409], ["Zn", 0.635, 0.1553, 0.6048], ["O", 0.6707, 0.7246, 0.8103], ["Zn", 0.7236, 0.0496, 0.9005], ["Zn", 0.2869, 0.9467, 0.7193], ["Zn", 0.2258, 0.0134, 0.4502], ["O", 0.2435, 0.9889, 0.7657], ["O", 0.6277, 0.5846, 0.4179], ["Zn", 0.5086, 0.5044, 0.5781], ["O", 0.6689, 0.0078, 0.7817], ["O", 0.3969, 0.8621, 0.5157], ["O", 0.8304, 0.3126, 0.6914], ["Zn", 0.4746, 0.2601, 0.5475], ["O", 0.2382, 0.8476, 0.444], ["O", 0.8704, 0.8382, 0.5962], ["O", 0.6384, 0.6177, 0.5025], ["O", 0.5636, 0.2155, 0.8019], ["O", 0.8686, 0.337, 0.8351], ["O", 0.4887, 0.8473, 0.7527], ["O", 0.9923, 0.9533, 0.9033], ["O", 0.0819, 0.2135, 0.7844], ["Zn", 0.7429, 0.8112, 0.8485], ["O", 0.0599, 0.3681, 0.6579], ["O", 0.6203, 0.9191, 0.6746], ["Zn", 0.5612, 0.0553, 0.8237], ["Zn", 0.7372, 0.3459, 0.5877], ["O", 0.1806, 0.8598, 0.5435], ["O", 0.7796, 0.7547, 0.898], ["O", 0.1405, 0.4612, 0.8081], ["O", 0.6365, 0.2396, 0.5579], ["Zn", 0.9008, 0.3588, 0.4695], ["Y", 0.7021, 0.3187, 0.9318], ["Zn", 0.2684, 0.4232, 0.8427], ["O", 0.4178, 0.019, 0.8429], ["O", 0.1876, 0.0407, 0.858], ["Y", 0.5193, 0.613, 0.8244], ["Zn", 0.2804, 0.7331, 0.6753], ["Zn", 0.1015, 0.0661, 0.7644], ["O", 0.9715, 0.549, 0.904], ["Zn", 0.185, 0.3402, 0.7708], ["Zn", 0.2835, 0.9839, 0.5309], ["O", 0.6561, 0.2981, 0.8734], ["Zn", 0.1167, 0.1083, 0.611], ["Zn", 0.8278, 0.6046, 0.9126], ["O", 0.1788, 0.4705, 0.8824], ["O", 0.5687, 0.4422, 0.7057], ["O", 0.9008, 0.8927, 0.6653], ["O", 0.6106, 0.1035, 0.4276], ["O", 0.4299, 0.6798, 0.6941], ["Zn", 0.92, 0.2324, 0.7961], ["Zn", 0.4661, 0.309, 0.6327], ["Zn", 0.4461, 0.715, 0.5992], ["O", 0.0983, 0.7237, 0.9666], ["Zn", 0.4532, 0.2973, 0.7153], ["O", 0.2328, 0.3126, 0.4518], ["Zn", 0.9037, 0.9984, 0.6153], ["O", 0.1644, 0.0556, 0.499], ["O", 0.7528, 0.4136, 0.4932], ["O", 0.0543, 0.2075, 0.9588], ["O", 0.4253, 0.4437, 0.4318], ["O", 0.6499, 0.4792, 0.807], ["O", 0.189, 0.9778, 0.9485], ["Zn", 0.2968, 0.5355, 0.4439], ["Zn", 0.072, 0.5047, 0.6891], ["Zn", 0.6307, 0.7951, 0.9227], ["O", 0.2415, 0.6732, 0.7487], ["Zn", 0.8507, 0.7784, 0.5484], ["O", 0.488, 0.9073, 0.434], ["Zn", 0.1183, 0.5788, 0.773], ["O", 0.4114, 0.3693, 0.5823], ["Zn", 0.6088, 0.5072, 0.7539], ["Y", 0.1359, 0.6051, 0.9211], ["O", 0.242, 0.9925, 0.6099], ["Zn", 0.1789, 0.8434, 0.5956], ["O", 0.9965, 0.2498, 0.4983], ["O", 0.5702, 0.2332, 0.9637], ["Zn", 0.0564, 0.6209, 0.5591], ["O", 0.3843, 0.1114, 0.5455], ["O", 0.2264, 0.2367, 0.6095], ["Zn", 0.1347, 0.1894, 0.8372], ["Zn", 0.0025, 0.9654, 0.8477], ["Zn", 0.8696, 0.8674, 0.9257], ["Zn", 0.6432, 0.8399, 0.771], ["O", 0.0066, 0.7107, 0.7663], ["Zn", 0.7513, 0.5371, 0.5318], ["O", 0.0086, 0.0624, 0.5738], ["O", 0.8801, 0.8697, 0.8184], ["Zn", 0.1024, 0.7477, 0.7245], ["O", 0.3772, 0.7507, 0.8248], ["O", 0.1328, 0.4868, 0.5869], ["O", 0.3641, 0.8523, 0.9848], ["O", 0.132, 0.1061, 0.4172], ["Y", 0.683, 0.2289, 0.4975], ["Zn", 0.1444, 0.2129, 0.4811], ["O", 0.9097, 0.8899, 0.5134], ["O", 0.8117, 0.1731, 0.9147], ["Y", 0.005, 0.4557, 0.8519], ["Zn", 0.6398, 0.9458, 0.455], ["Zn", 0.8964, 0.2166, 0.8733], ["Y", 0.683, 0.8703, 0.6141], ["O", 0.5367, 0.5939, 0.623], ["O", 0.0137, 0.1001, 0.6535], ["O", 0.9208, 0.1015, 0.8322]]}, "definitions": "The barrier for holes is the channel's valence edge less the insulator's, and that for electrons is the insulator's conduction edge less the channel's. By our own rule, the glass's valence edge passes over one filled level for every 20 anions, which in oxides usually puts it 0.2 to 0.7 eV under the highest, and with nitrogen can put it further. Its conduction edge passes over up to as many empty levels that are spread over fewer than ten atoms.", "run_times": ["r²SCAN and HSE06 on the channel's crystal in our DFT code (8 atoms): 322 s on 16 vCPUs (Intel Xeon).", "melt, quench and vibrations of the glass with PET-MAD, 6 runs (131 atoms): 2,338 to 2,551 s each on 4 vCPUs (AMD EPYC).", "r²SCAN relaxation of the glass in our DFT code, 6 runs (131 atoms): 335 to 768 s each on 16 vCPUs (Intel Xeon).", "levels of the glass in our DFT code, once with HSE06 and twice with dielectric-dependent PBE0, 6 runs (131 atoms): 613 to 1,417 s each on 16 vCPUs (AMD EPYC, Intel Xeon).", "melt and quench of the insulator on the channel with PET-MAD, 10 runs (295 atoms): 610 to 1,778 s each on 16 vCPUs (AMD EPYC, Intel Xeon).", "r²SCAN relaxation of the stack in our DFT code, 10 runs (295 atoms): 332 to 806 s each on 16 vCPUs (AMD EPYC, Intel Xeon)."]}